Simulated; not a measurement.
{"formula": "La3Fe2Si4", "space_group": "C2/m", "property": "Bader charges", "method": {"name": "r²SCAN, with Bader's analysis of the density", "program": "our DFT code", "known_error": "In our tests on over 100 crystals, our DFT code's and VASP's mean charges of an element differed by 0.01 e in the median, and by about 0.3 e at most, in perchlorates, where our DFT code's match a calculation with all the electrons."}, "notes": ["Sites are numbered by element in the order of the structure's list, and are given only where an element's atoms differ by 0.05 e or more.", "A Bader charge is not an oxidation state: in a salt it's usually smaller, and in an alloy it also counts how the atoms share the space.", "Our own script averages the atoms' charges, and gives any maximum of the density on a bond between two like atoms of a non-metal or metalloid to those atoms.", "Electrons between the atoms, as in an electride, count as an atom's unless the density has a maximum there.", "The remaining notes are on the crystal's structure and ground state.", "r²SCAN puts the magnetic metals Cr, Fe and Co too low in energy beside many of their compounds, so one that has been made can seem unstable, most of all where that element is among its competing phases.", "r²SCAN can give a metal moments that are too large, or that the real one lacks, and can choose the wrong order."], "structure": {"cell": {"a": 11.708, "b": 4.122, "c": 8.369, "beta": 109.48}, "sites": [["La", "2a", 0, 0, 0], ["La", "4i", 0.3915, 0, 0.3173], ["Fe", "4i", 0.2971, 0, 0.6471], ["Si", "4i", 0.1224, 0, 0.399], ["Si", "4i", 0.2774, 0, 0.9288]], "relaxed_in": "r²SCAN", "starting_structure": "a guess, made by putting other elements into a structure that a learned potential had relaxed, and scaling its cell"}, "values": {"mean_charges_e": {"La": 1.37, "Fe": -0.17, "Si": -0.94}, "charges_of_unlike_sites_e": {"La1": 1.41, "La2": 1.35}, "mean_basin_volumes_Å3": {"La": 22.6, "Fe": 15.4, "Si": 23.0}}, "ground_state": {"method": "r²SCAN", "program": "our DFT code", "energy_above_hull_meV_per_atom": 78, "magnetic_order": "antiferromagnetic"}, "run_times": {"this_property": ["Our DFT code, r²SCAN single point with Bader charges (18 atoms, 288 k-points, spin-polarised): 2.0 min on 16 vCPUs (AMD EPYC)."]}}